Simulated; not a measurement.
{"formula": "YPt3P", "space_group": "P4mm", "property": "relaxed structure and formation energy", "method": {"name": "r²SCAN", "program": "our DFT code", "known_error": "On compounds other than oxides and halides in our tests, it missed measured formation enthalpies by 0.06 eV per atom and volumes by 1.6% on average. Its competing phases and elements may have used any of our builds. Put on one zero, their energies agreed within 0.13 meV per atom in nine of ten, but about one magnetic run in fifty ended in another state."}, "notes": ["A learned potential took the relaxation's first steps, and DFT finished it. No distortion of lower symmetry was looked for, except any that an order of spins or orbitals brings, so the crystal may be unstable against one.", "The values with spin–orbit coupling rest on a further run, with no atom moved. All the others leave it out. In our tests on six compounds, our DFT code and VASP differed by 0.01 eV per atom on average in the coupling's effect on the formation energy.", "The hull is built from a list of measured and predicted phases of these elements, in the same method. Most of those were relaxed by a learned potential and then loosely by DFT, which in a few left the potential's cell as it was.", "In our tests the cohesive energies of 22 transition metals missed by 0.4 eV per atom on average, and a compound carries its elements' errors in proportion.", "The states at the Fermi level are averaged over about 0.1 eV.", "A label such as Pt1 counts that element's sites, in the structure's order.", "The formation energy is relative to hcp Y (ferromagnetic in r²SCAN, unlike the real metal; the moments lower that metal by about 40 meV per Y atom), fcc Pt and black P (measured enthalpies usually start from red P or else from white P, which lies higher)."], "values": {"formation_energy_eV_per_atom": -1.109, "energy_above_hull_meV_per_atom": 0, "cohesive_energy_eV_per_atom": 6.02, "band_gap_eV": 0.0, "states_at_fermi_level_per_eV_per_atom": 0.4, "unenhanced_sommerfeld_coefficient_mJ_per_K2_per_mol_of_atoms": 0.93, "density_g_per_cm3": 13.5, "volume_Å3_per_atom": 17.35, "magnetic_order": "none", "formation_energy_with_spin_orbit_eV_per_atom": -1.085, "band_gap_with_spin_orbit_eV": 0.0, "states_at_fermi_level_with_spin_orbit_per_eV_per_atom": 0.41, "dimensions_of_bonding": 3, "is_polar": true, "nearest_neighbours_Å": {"Pt–P": 2.23, "Y–Pt": 2.95}, "neighbours": {"Y": "12 Pt (4 at 2.95, 4 at 3.30 and 4 at 3.47 Å) and 4 P at 3.12 Å", "Pt1": "1 P at 2.23 Å, 4 Pt at 2.80 Å and 4 Y at 2.95 Å", "Pt2": "2 P at 2.36 Å (114° apart), 6 Pt (2 at 2.80 and 4 at 2.81 Å) and 4 Y (2 at 3.30 and 2 at 3.47 Å)", "P": "5 Pt (1 at 2.23 and 4 at 2.36 Å) and 4 Y at 3.12 Å"}, "shortest_distances_of_other_pairs_Å": {"Y–Y": 3.98}, "lowest_mixture_of_other_formulas": [{"formula": "Y2Pt6P3", "space_group": "I4_1/amd", "share_of_atoms": 0.55, "formation_energy_eV_per_atom": -1.087, "structure_is_by_analogy": true}, {"formula": "Y2Pt6P", "space_group": "R-3m", "share_of_atoms": 0.45, "formation_energy_eV_per_atom": -1.104, "structure_is_by_analogy": true}], "energy_above_that_mixture_meV_per_atom": -14}, "structure": {"cell": {"a": 3.977, "c": 5.485}, "sites": [["Y", "1a", 0, 0, 0], ["Pt", "1b", 0.5, 0.5, 0.1596], ["Pt", "2c", 0.5, 0, 0.5193], ["P", "1b", 0.5, 0.5, 0.7526]], "relaxed_in": "r²SCAN", "before_relaxation": {"source": "a calculated one, made by putting other elements into a structure from the Materials Project or the Crystallography Open Database and relaxing it with the learned potential PET-OMat", "space_group": "P4mm", "cell": {"a": 4.007, "c": 5.51}, "sites": [["Y", "1a", 0, 0, 0], ["Pt", "1b", 0.5, 0.5, 0.1557], ["Pt", "2c", 0.5, 0, 0.5154], ["P", "1b", 0.5, 0.5, 0.7488]]}}, "notes_on_the_results": {"notes": ["Through its 4 P, Y shares edges with 4 Y, and corners with 4 Y (Y–P–Y 128°). That count leaves out Pt.", "An estimate puts this formula's other structure higher. It rests on a stored DFT result in VASP's r²SCAN, shifted by a fit to the scale of our DFT code's r²SCAN. Only the shift depends on a structure that a learned potential relaxed. The nearest is in space group I4mm, and is estimated to lie about 10 meV per atom higher.", "The relaxed crystal is itself among the listed phases, one built by analogy with a form of CePt₃B.", "No lower state came from starting with parallel spins."]}, "run_times": {"relaxation_and_ground_state": ["Our DFT code, r²SCAN single point, 5 runs (5 atoms): from 6 s (96 k-points, spin-polarised) to 16 s (972 k-points) on 4 vCPUs (Intel Xeon), summing to 43 s.", "Our DFT code, r²SCAN relaxation (5 atoms, 567 k-points, 5 steps): 8 s on 4 vCPUs (AMD EPYC 9R45).", "Our DFT code, r²SCAN single point with band energies (5 atoms, 490 k-points, bands at 224 k-points): 11 s on 4 vCPUs (Intel Xeon 6975P-C).", "Our DFT code, r²SCAN single point with density of states (5 atoms, 216 k-points, 1,728-point k-mesh for the density of states): 9 s on 4 vCPUs (Intel Xeon 6975P-C).", "Our DFT code, r²SCAN+SOC single point with density of states (5 atoms, 216 k-points, 1,728-point k-mesh for the density of states): 28 s on 4 vCPUs (Intel Xeon 6975P-C).", "Together these used 6.6 vCPU-minutes."]}}